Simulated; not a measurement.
{"formula": "Ti3SiCN", "space_group": "P-3m1", "property": "orbital make-up of the electronic states", "method": {"name": "r²SCAN, with Löwdin's projections of the states", "program": "our DFT code", "known_error": "In our tests on 61 crystals, our DFT code and VASP agreed within 0.05 eV on a centre and 1 point on a share nine times in ten, but another choice of orbitals often changes a share by 10 to 60% of itself, and typically moves a centre by 0.1 eV, or by 0.3 for an early metal's d and 0.7 for a metal's p."}, "notes": ["Our DFT code projects the states on free atoms' orbitals, made orthogonal by Löwdin's method, and our own script averages over energy, so counts and shares are approximate.", "A shell's centre is the mean energy of the middle 80% of its filled states, over all its element's atoms, and its marks are the means around their 10% and 90% points. Its count includes its share of the bonds, so a formally empty shell has one too.", "What a shell has below the lowest energy that is counted, as in the 2s bands of N, O and F, is left out, so its count can be short.", "Energies are from the Fermi level, and states are counted down to −12 eV. A shell may have gaps between its marks, so its centre is a mean and needn't be a level. Weight in a distant band can pull a mark far out, and the centre too.", "Densities of states are of both spins, and are converged to about 5%, except beside narrow peaks and in dips. Those at the Fermi level are averaged over about 0.1 eV, so beside a steep edge they take in its tail.", "The rest of the states lies in shells that aren't named, such as most elements' outer s, or in no orbital, as between the atoms. Most metals' empty p shells aren't projected on, so their neighbours' counts and shares take in part of that weight."], "values": {"filled_shells": {"Ti 3d": {"electrons_per_atom": 2.8, "centre_eV": -3.05, "lower_mark_eV": -7.0, "upper_mark_eV": -0.4}, "Si 3p": {"electrons_per_atom": 2.9, "centre_eV": -3.49, "lower_mark_eV": -7.6, "upper_mark_eV": -1.6}, "C 2p": {"electrons_per_atom": 3.3, "centre_eV": -3.45, "lower_mark_eV": -5.1, "upper_mark_eV": -2.1}, "N 2p": {"electrons_per_atom": 4.2, "centre_eV": -5.51, "lower_mark_eV": -6.9, "upper_mark_eV": -4.1}}, "states_at_the_fermi_level_per_eV_per_atom": 0.26, "mean_states_per_eV_per_atom_in_ranges_from_the_fermi_level": {"−1.5 to 0 eV": 0.29, "−0.3 to 0 eV": 0.36, "0 to 0.3 eV": 0.27, "0 to 1.5 eV": 0.56}, "shares_at_the_fermi_level_percent": {"Ti 3d": 82, "Si 3p": 7, "N 2p": 4, "C 2p": 2, "the rest": 4}, "states_at_the_fermi_level_per_eV_per_atom_of_its_element": {"Ti 3d": 0.43, "Si 3p": 0.11, "C 2p": 0.032, "N 2p": 0.069}}, "structure": {"cell": {"a": 3.018, "c": 17.708}, "sites": [["Ti", "1a", 0, 0, 0], ["Ti", "1b", 0, 0, 0.5], ["Ti", "2d", "1/3", "2/3", 0.1352], ["Ti", "2d", "1/3", "2/3", 0.3636], ["Si", "2c", 0, 0, 0.2487], ["C", "2d", "1/3", "2/3", 0.5727], ["N", "2d", "1/3", "2/3", 0.9312]], "relaxed_in": "r²SCAN", "starting_structure": "a calculated one from the Open Quantum Materials Database"}, "ground_state": {"method": "r²SCAN", "program": "our DFT code", "energy_above_hull_meV_per_atom": 51, "magnetic_order": "none"}, "notes_on_the_results": {"notes": ["Within 1.5 eV of the Fermi level the density of states, per eV and atom and averaged over about 0.1 eV, is highest (0.89) at the upper end of that range. Within 1.5 eV of the Fermi level it is lowest (0.19) at −1.00 eV."]}, "run_times": {"this_property": ["Our DFT code, r²SCAN single point with density of states (12 atoms, 588 k-points, 2,500-point k-mesh for the density of states): 48 s on 16 vCPUs (Intel Xeon)."]}}